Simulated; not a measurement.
{"formula": "Ag3NbSe4", "space_group": "P-43m", "property": "dielectric response", "method": {"name": "r²SCAN perturbation theory for the field, and r²SCAN+rVV10 finite displacements for the vibrations, at 0 K", "program": "dft", "known_error": "In our tests against measurements, in r²SCAN, electronic permittivities over 5, in transition metals' compounds, were typically 16% too high (12 crystals), and static ones under 20 in those compounds were 13% off (10, mostly measured at room temperature)."}, "notes": ["The indices and the reflectance, at normal incidence, hold well below the gap and above the vibrations, and the polarisability is by Clausius and Mossotti's relation.", "Tensors have x along a and y in the plane of a and b, and a Born tensor is that of the atom at its site's listed position, with a row for each direction of the field.", "The listed frequencies are harmonic, at Γ and transverse, with each degenerate set given once. Stability away from Γ wasn't calculated.", "The static permittivity is for a cell that keeps its shape, so it leaves out any part from a piezoelectric strain.", "The remaining notes are on the crystal's structure and ground state.", "r²SCAN+rVV10 puts Cu's and Ag's filled d levels too high, so such a compound's gap is typically 0.6 to 1.1 eV too narrow, and can close."], "structure": {"cell": {"a": 6.126}, "sites": [["Ag", "3c", 0, 0.5, 0.5], ["Nb", "1b", 0.5, 0.5, 0.5], ["Se", "4e", 0.2658, 0.2658, 0.2658]], "relaxed_in": "r²SCAN+rVV10", "starting_structure": "a calculated one, made by putting other elements into a structure from the Materials Project or the Crystallography Open Database and relaxing it with the learned potential PET-OMat"}, "values": {"static_permittivity": 5.88, "electronic_permittivity": 5.51, "ionic_permittivity": 0.37, "refractive_index": 2.35, "principal_refractive_indices": [2.347, 2.347, 2.347], "birefringence": 0.0, "reflectance_below_the_gap": 0.162, "electronic_polarisability_Å3_per_formula_unit": 32.9, "static_permittivity_tensor": [[5.88, 0, 0], [0, 5.88, 0], [0, 0, 5.88]], "electronic_permittivity_tensor": [[5.51, 0, 0], [0, 5.51, 0], [0, 0, 5.51]], "born_charges_e": [{"site": "Ag", "mean": 0.42, "tensor": [[0.36, 0, 0], [0, 0.45, 0], [0, 0, 0.45]]}, {"site": "Nb", "mean": 1.7}, {"site": "Se", "mean": -0.74, "tensor": [[-0.74, -0.49, -0.49], [-0.49, -0.74, -0.49], [-0.49, -0.49, -0.74]]}], "infrared_active_frequencies_cm-1": [103, 116, 182, 281], "permittivity_that_each_adds": [0.05, 0.11, 0.01, 0.21], "other_optical_frequencies_cm-1": [36, 166, 173, 224], "highest_polar_longitudinal_frequency_cm-1": 286}, "ground_state": {"method": "r²SCAN+rVV10", "program": "dft", "energy_above_hull_meV_per_atom": 23, "magnetic_order": "none"}, "notes_on_the_results": {"notes": ["Of the 0.37 that the ions add to the mean permittivity, 0.21 comes from the vibration at 281 cm⁻¹ (kinetic energy 59% Nb and 38% Se), 0.11 from that at 116 cm⁻¹ (38% Ag, 36% Se and 27% Nb) and 0.05 from that at 103 cm⁻¹ (87% Ag and 13% Se). The polar vibrations' mean frequency, weighted by what each adds and taken over inverse squares, is 156 cm⁻¹.", "The lowest optical vibration's kinetic energy is 73% Ag and 27% Se, and the highest one's 59% Nb and 38% Se."]}, "run_times": {"this_property": ["r²SCAN+rVV10 finite-difference Γ-point phonons with their ground state (8 atoms, 5×5×5 k-mesh): 29 s on 16 vCPUs (AMD EPYC).", "r²SCAN DFPT permittivity and Born charges with their ground state (8 atoms, 5×5×5 k-mesh, further k-points of its own for the field's response): 16 s on 16 vCPUs (AMD EPYC).", "Together these used 12 vCPU-minutes."]}}